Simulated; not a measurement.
{"property": "adsorption energy", "adsorbate": "TaCl5", "adsorbate_name": "tantalum pentachloride", "adsorbate_formula": "Cl5Ta", "surface": "bare W(110)", "series": ["Adsorption of compounds of Ta on bare W(110), changing the ligands", "Adsorption of the compounds MCl5 on bare W(110), changing the central atom M", "Adsorption of TaCl5 on the close-packed faces of bare metals, changing the metal", "Adsorption of TaCl5 on the metals, nitrides and oxides that meet in selective deposition, changing the surface"], "definition": "The energy of the slab with one adsorbate, less those of the relaxed clean slab and the free adsorbate, so that a negative one means binding. It has no zero-point, thermal or spin–orbit term.", "method": "Plane-wave PAW DFT, with a dipole correction and Gaussian smearing of 0.2 eV, extrapolated to none. r²SCAN+rVV10 relaxed the slabs at a cutoff of 570 eV with a Γ-centred 3×3 mesh. rev-vdW-DF2 and vdW-DF2 each relaxed the lowest structure and its references again, with no search of its own (so a looser form may be lower in it) and with the slab scaled to its own lattice, at 510 eV (570 for vdW-DF2). The free adsorbate is in a box, at Γ with 0.01 eV of smearing. The DFT code's cutoffs are the middle of a smooth edge, and its single points have its search for lower electronic states. The slab's runs have no spin.", "slab": "The slab was cut from the bulk crystal, with 4 atomic layers. The lowest 2 are held at the bulk's places. Its cell has 64 W, and one adsorbate on one side, which is 0.88 per nm².", "search": "The learned potential PET-MAD with D3 and another learned potential proposed poses from 208 starts and 48 further moves. DFT took a few steps in 17 trials, and went on to relax 5. The search was for the whole molecule, and didn't look for its reactions, whose products may lie much lower. Starts were put in contact, so a barrier may lie between the gas and a structure here.", "known_errors": "Against 16 measured energies of NH₃ and small organic molecules on Cu, Ag, Au and Pt, r²SCAN+rVV10 failed our check. It missed them by 0.22 eV on average (31% of their mean), always binding too strongly, and changes between like cases by 0.22 eV (42%). The other methods' errors in the energies were 11% in rev-vdW-DF2, 34% in vdW-DF2 and 55% in RPBE (4 cases). None of those adsorbates had Cl or Ta. Against the RPA on its own structures, on Cu, Ru, Mo and TiN, r²SCAN+rVV10 bound molecules more strongly by 0.42 eV on average (44%, in 38 cases), and atoms and radicals by 0.45 eV (12%, in 17). rev-vdW-DF2 did so by 21% and 13%. In 70 random cases, two searches that were at least as thorough as this one differed by over 0.05 eV in five (by up to 1.2 eV, or about 50%), and in a sixth only one of them found a minimum with the molecule whole. So a lower structure is missed in a few per cent or more. In 25 cases, 1.3 to 2 times the area moved the energy by 0.02 eV on average (1%), and 0.19 at most. On ten metallic faces two more held layers moved CO's and O's energies by 0.06 eV on average (2%), and by 0.13 at most.", "doubts": ["Some of these results are doubtful; see the notes after them."], "adsorption_energy_eV": {"r²SCAN+rVV10": -4.36, "rev-vdW-DF2": -3.92, "vdW-DF2": null}, "why_null": {"vdW-DF2": "It didn't keep this form in that functional. It is split into Cl3Ta (bonded to the surface's W) and 2 × Cl (bonded to the surface's W). Within the adsorbate 2 Ta–Cl bonds opened."}, "agreement": "The 2 functionals agree on the sign. They span 0.44 eV, or 10% of r²SCAN+rVV10's value.", "lower_product_from_another_start": {"about": "So in r²SCAN+rVV10 the whole adsorbate is at best metastable. The barrier to this wasn't calculated and may be high, and other products may lie lower.", "binding": "It is split into Cl4Ta (bonded to the surface's W) and Cl (bonded to the surface's W). Within the adsorbate 1 Ta–Cl bond opened.", "energy_from_the_same_zero_eV": {"r²SCAN+rVV10": -5.52, "rev-vdW-DF2": -5.02, "vdW-DF2": -3.51}}, "in_r²SCAN+rVV10": {"geometry": {"about": "A bond here is a distance within 0.4 Å of the sum of two covalent radii, or 0.3 Å with H.", "binding": "Its Ta is bonded to 3 W of the surface; 2 of its Cl are each bonded to 2 W of the surface; 2 of its Cl are each bonded to 1 W of the surface.", "bonds_to_the_surface": {"adsorbate Ta (which had bonds to 5 Cl) to surface W": {"ang": [2.58, 3.2, 3.2], "bond_index_ICOBI": [1.0, 0.23, 0.23]}, "adsorbate Cl (which had bonds to 1 Ta) to surface W": {"ang": [2.52, 2.52, 2.57, 2.57, 2.57, 2.57], "bond_index_ICOBI": [0.35, 0.35, 0.32, 0.32, 0.32, 0.32]}}, "height_of_its_lowest_Cl_over_the_outermost_W_ang": 2.17, "its_most_changed_bonds_free_and_adsorbed_ang": {"Ta–Cl": [[2.267, 2.813], [2.319, 2.812], [2.267, 2.371], [2.267, 2.333]]}, "largest_move_in_the_slab_but_for_H_ang": {"W": 0.1}, "shortest_distance_to_its_periodic_images_ang": 6.16}, "parts_of_the_energy_eV": {"straining_the_slab": 0.32, "straining_the_adsorbate": 4.12, "between_its_periodic_images_without_the_slab": -0.02, "joining_the_two_in_those_shapes": -8.78}, "rVV10's_term_within_the_whole_eV": -0.91, "bader_charges_e": {"net_on_the_adsorbate's_atoms": -1.3, "at_its_closest_bonds_before_and_after": {"adsorbate Ta (which had bonds to 5 Cl)": [2.56, 1.76], "adsorbate Cl (which had bonds to 1 Ta)": [-0.54, -0.63], "surface W": [-0.06, -0.15]}}, "dipole_of_the_free_adsorbate_debye": 0.01, "work_function_clean_and_covered_eV": [4.99, 5.04], "d_band_centre_of_the_clean_site_from_the_fermi_level_eV": {"W": 0.0}, "vibrations": {"about": "Harmonic and unscaled. The slab is fixed but for atoms bonded to the adsorbate (unless 6.5 or more times as heavy as their partner), so some modes are partly the slab's. The zero-point change is with all of it fixed. The adsorbed list has only modes with over 12% of their kinetic energy on the adsorbate. Modes against the surface are rough, and those under 100 cm⁻¹ aren't listed.", "free_per_cm": [406, 405, 405, 365, 332, 188, 187, 167, 141, 141], "adsorbed_per_cm": [350, 315, 306, 271, 270, 216, 190, 187, 174, 171, 155, 148, 144, 140, 132, 130, 127, 117, 112, 106], "change_of_zero_point_energy_on_adsorption_eV": 0.01}, "structure": {"about": "In Å, from the slab's nearest atom, with z along the outward normal.", "cell_ang": [[10.951, 0.0, 0.0], [-3.65, 10.325, 0.0], [0.0, 0.0, 28.0]], "adsorbate": ["Ta 1.29 3.00 2.37", "Cl 3.93 3.92 2.15", "Cl -1.03 2.56 2.64", "Cl 2.32 2.27 4.33", "Cl 0.92 5.32 2.64", "Cl 1.30 0.19 2.15"], "nearest_atoms_of_the_slab": ["W 0.00 0.00 0.00", "W 3.68 5.21 0.00", "W 0.93 5.19 0.07", "W -0.90 2.60 0.07", "W 4.61 2.61 0.05", "W 2.76 -0.01 0.05", "W 1.85 2.59 -0.12", "W 0.93 -2.59 -0.05", "W 6.44 5.19 -0.05", "W -3.64 2.61 -0.04", "W 0.00 7.77 -0.04", "W -1.80 5.18 -0.05"]}}, "as_the_other_functionals_relaxed_it": {"rev-vdW-DF2": {"lattice_longer_by_percent": 0.3, "bond_from_its_Ta_to_W_ang": 2.6}}, "orbital_levels_from_the_vacuum_eV": {"about": "An empty level within 1.2 eV of the vacuum is left out.", "r²SCAN+rVV10": {"free_adsorbate": {"highest_filled": -8.12, "lowest_empty": -4.33}}}, "notes_on_the_results": {"doubts": ["It counts as whole, but has 2 Ta–Cl bonds stretched by over 18%, and so has gone part of the way to a reaction."]}, "runs_below": "They are those on the slab with its adsorbate, and any that ran out of memory. The references' had like inputs, and are left out with their warnings. The first steps were stopped after six on purpose, which the DFT code can call a failure.", "run_times": ["relaxations with a learned potential, and not DFT (70 atoms): 29 s on one shared H100.", "search for poses with the learned potential PET-MAD-S 1.6.0 and D3 (70 atoms): 627 s on 16 vCPUs (AMD EPYC).", "r²SCAN+rVV10 first steps from several poses in the DFT code, 5 runs (70 atoms): 1,113 to 2,399 s each on 8 vCPUs (AMD EPYC).", "r²SCAN+rVV10 relaxation, 4 runs (70 atoms): 245 to 910 s each on 8 vCPUs (AMD EPYC).", "r²SCAN+rVV10 forces at displaced structures, for vibrations, in the DFT code (70 atoms): 12,743 s on 8 vCPUs (AMD EPYC).", "run in the DFT code that needed more memory, 2 runs: 329 to 485 s each on 8 vCPUs (AMD EPYC).", "r²SCAN+rVV10 single point (70 atoms): 325 s on 16 vCPUs (AMD EPYC).", "r²SCAN+rVV10 single point (70 atoms): 599 s on 8 vCPUs (AMD EPYC).", "rev-vdW-DF2 relaxation, 2 runs (70 atoms): 191 to 222 s each on 8 vCPUs (AMD EPYC).", "rev-vdW-DF2 single point, 2 runs (70 atoms): 84 to 102 s each on 8 vCPUs (AMD EPYC).", "vdW-DF2 relaxation, 2 runs (70 atoms): 320 to 459 s each on 8 vCPUs (AMD EPYC).", "vdW-DF2 single point, 2 runs (70 atoms): 59 to 89 s each on 16 vCPUs (AMD EPYC)."]}